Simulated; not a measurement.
{"formula": "C3H10N2TeZn", "space_group": "Pbcm", "property": "relaxed structure and formation energy", "method": {"name": "r²SCAN+rVV10", "program": "dft", "known_error": "On molecular and organic crystals with hydrogen in our tests, none with a Hubbard U, it put 14 formation energies 0.1 eV per atom below their measured enthalpies, and made volumes 5% too small, on average. Its competing phases and elements may have used any of our builds. Put on one zero, their energies agreed within 0.13 meV per atom in nine of ten, but about one magnetic run in fifty ended in another state."}, "notes": ["The values with spin–orbit coupling rest on a further run, with no atom moved. All the others leave it out.", "The hull is built from a list of measured and predicted phases of these elements, in the same method. Most of those were relaxed by a learned potential and then loosely by DFT, which in a few left the potential's cell as it was.", "The formation energy leaves out zero-point energy, which matters with so much hydrogen, and in our tests those of compounds rich in N–H bonds lay 0.06 to 0.19 eV per atom below their measured enthalpies.", "An organic compound can lie far above the hull and still keep, since its bonds change only over high barriers.", "The groups are judged by their atoms' distances, and leave out bonds to metals.", "A label such as H1 counts that element's sites, in the structure's order.", "Our list of phases has no other structure of this formula, so none was compared.", "The gap in r²SCAN+rVV10 is typically 20 to 30% too narrow, by our tests."], "values": {"formation_energy_eV_per_atom": -0.259, "energy_above_hull_meV_per_atom": 51, "cohesive_energy_eV_per_atom": 3.8, "band_gap_eV": 3.6, "gap_is_direct": false, "least_direct_gap_eV": 3.64, "density_g_per_cm3": 2.54, "volume_Å3_per_atom": 10.26, "magnetic_order": "none", "formation_energy_with_spin_orbit_eV_per_atom": -0.258, "band_gap_with_spin_orbit_eV": 3.53, "least_direct_gap_with_spin_orbit_eV": 3.53, "covalent_groups_of_non_metals_per_formula_unit": {"C3H10N2": 1}, "dimensions_of_bonding": 1, "is_polar": false, "nearest_neighbours_Å": {"N–H": 1.02, "H–C": 1.1, "N–Zn": 2.08, "Zn–Te": 2.58}, "neighbours": {"N": "2 H at 1.02 and 1.03 Å (107° apart), 1 C at 1.48 Å and 1 Zn at 2.08 Å (C–N–Zn 114°)", "H1, H2, H5 and H6": "1 C at 1.10 Å", "H3": "1 N at 1.03 Å", "H4": "1 N at 1.02 Å, facing 1 N at 2.97 Å (N–H···N 123°, beyond van der Waals contact)", "Zn": "2 N at 2.08 Å (88° apart) and 2 Te at 2.58 Å [ZnN₂Te₂, with angles of 88, 108, 110 and 127°]", "C1": "2 H at 1.10 Å (107° apart) and 2 C at 1.52 Å (C–C–C 116°)", "C2": "2 H at 1.10 Å (107° apart), 1 N at 1.48 Å and 1 C at 1.52 Å (N–C–C 112°)", "Te": "2 Zn at 2.58 Å (98° apart)"}, "shortest_distances_of_other_pairs_Å": {"Zn–Zn": 3.89}, "lowest_mixture_of_other_formulas": [{"formula": "NH3", "space_group": "P2_13", "share_of_atoms": 0.471, "formation_energy_eV_per_atom": -0.365, "structure_is_from": "the Materials Project"}, {"formula": "CH4", "space_group": "I-43m", "share_of_atoms": 0.294, "formation_energy_eV_per_atom": -0.258, "structure_is_from": "the Materials Project"}, {"formula": "ZnTe", "space_group": "F-43m", "share_of_atoms": 0.118, "formation_energy_eV_per_atom": -0.534, "structure_is_from": "the Materials Project"}, {"formula": "C", "share_of_atoms": 0.118}], "energy_above_that_mixture_meV_per_atom": 51}, "measured": ["Measured at an unlisted temperature: a = 9.997 Å, b = 6.997 Å and c = 10.332 Å (Huang et al., Journal of the American Chemical Society, 2003; COD 4113793). The relaxed volume is 3.4% smaller. In the measured cell, the relaxed fractional coordinates put every atom but H within 0.12 Å of its measured place, and every H within 0.25 Å. A measured place of H is often rough, above all where it was found with X-rays, which hardly see H and put it too near the atom that it is bonded to.", "Measured: volume 10.63 Å³/atom (293 K, diffraction)."], "structure": {"cell": {"a": 9.835, "b": 6.961, "c": 10.195}, "sites": [["N", "8e", 0.2053, 0.0432, 0.108], ["H", "4d", 0.3893, 0.2523, 0.25], ["H", "4d", 0.4812, 0.578, 0.25], ["H", "8e", 0.1765, 0.4966, 0.5151], ["H", "8e", 0.1846, 0.1868, 0.1163], ["H", "8e", 0.3705, 0.6436, 0.6204], ["H", "8e", 0.4078, 0.0752, 0.0399], ["Zn", "4d", 0.0881, 0.9063, 0.25], ["C", "4d", 0.4082, 0.097, 0.25], ["C", "8e", 0.353, 0.0119, 0.1231], ["Te", "4d", 0.154, 0.5469, 0.25]], "relaxed_in": "r²SCAN+rVV10", "before_relaxation": {"source": "a measured one from the Crystallography Open Database", "space_group": "Pbcm", "cell": {"a": 9.997, "b": 6.997, "c": 10.332}, "sites": [["N", "8e", 0.2064, 0.033, 0.1093], ["H", "4d", 0.3849, 0.2183, 0.25], ["H", "4d", 0.4994, 0.5684, 0.25], ["H", "8e", 0.1815, 0.5091, 0.5306], ["H", "8e", 0.1906, 0.1596, 0.1121], ["H", "8e", 0.3693, 0.6362, 0.6237], ["H", "8e", 0.3991, 0.0578, 0.0533], ["Zn", "4d", 0.0875, 0.8979, 0.25], ["C", "4d", 0.404, 0.082, 0.25], ["C", "8e", 0.3518, 0.0002, 0.1254], ["Te", "4d", 0.15, 0.5388, 0.25]]}}, "notes_on_the_results": {"notes": ["DFT reaches this structure both by itself and after a learned potential has taken the relaxation's first steps. No distortion of lower symmetry was looked for, except any that an order of spins or orbitals brings, so the crystal may be unstable against one.", "Through its 2 N and 2 Te, Zn shares corners with 2 Zn (Zn–Te–Zn 98°). That count leaves out C.", "The strongest bonds, judged by their lengths, form chains, and the shortest contact between those is H–H at 2.25 Å. Between atoms other than H it is N–N at 3.62 Å.", "The formation energy is relative to N₂ molecules, H₂ molecules, hcp Zn, graphite and trigonal Te.", "The relaxed crystal is itself among the listed phases, and the Materials Project or the COD lists a sample in its space group.", "No moments survive from a start with parallel spins.", "The band gap is indirect, from a point near k = (0, 0.42, 0) to Γ. The least direct gap lies at Γ. Here k is in the reciprocal axes of the conventional cell."]}, "run_times": {"relaxation_and_ground_state": ["The learned potential PET-MAD, first guess at the structure, which DFT may not use (68 atoms): 34 s on 4 vCPUs (AMD EPYC).", "r²SCAN+rVV10 single point, 3 runs (68 atoms): from 10 s (12 k-points) to 17 s (16 k-points, spin-polarised) on 16 vCPUs (AMD EPYC), summing to 43 s.", "r²SCAN+rVV10 relaxation, 4 runs (68 atoms): from 15 s (12 k-points, 5 steps) to 34 s (16 k-points, 9 steps) on 16 vCPUs (AMD EPYC), summing to 90 s.", "r²SCAN+rVV10 single point with band energies, 3 runs (68 atoms, 16 k-points): from 12 s (bands at 8 k-points) to 24 s (bands at 48 k-points) on 16 vCPUs (AMD EPYC), summing to 51 s.", "r²SCAN+rVV10+SOC single point with band energies, 2 runs (68 atoms, 12 k-points, bands at 15 k-points): 22 to 42 s each on 16 vCPUs (AMD EPYC).", "Together these used 68 vCPU-minutes."]}}